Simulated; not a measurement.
{"material": "amorphous SiO₂/largely crystalline HfO₂ with an oxide layer of 75% Ti and 25% Ce", "family": "dipole layers between amorphous silica and largely crystalline hafnia", "design": {"dopant": "Ti", "codopant": "Ce", "share": 25}, "added_cations_1e14_per_cm2": {"Ce": 1.81, "Ti": 5.44}, "method": "Learned potentials made this structure. NEP89 quenched the two films, and PET-MAD relaxed them, and then, with every mass set to 25 u, melted the middle of the stack at 5000 K, held it at 3200 K for 4.5 ps, cooled it to 1400 K in 9 ps and then to 100 K, and relaxed it. r²SCAN at 500 eV (PAW, Γ point, dipole correction) then relaxed it for up to 12 steps, towards 0.12 eV/Å. Atoms tagged 0 stayed where the potentials put them, and those tagged 2 moved as one body. The undoped stacks' and crystalline oxides' values were calculated beforehand in the DFT code, with the same PAW files. A threshold shift is the vacuum step of a blank, which is the same stack with a layer of HfO₂, less this stack's.", "check_against_measurements": "This method missed its check: for six elements, differences between mean shifts were 0.32 V off, where 0.25 was allowed and predicting no change gives 0.44. That supports a large change's direction, and not its size. The other quantities are unchecked. No measured shift was compared for Ce. Measured with Ti alone, in other stacks: about +0.25 V for 1 nm of its oxide (Maeng et al., Applied Physics Letters 96, 082905, 2010).", "limits": "There is no silicon channel, gate metal or fixed charge, and the layer was put at the interface by hand. The potentials have no explicit long-range electrostatics. PET-MAD's energies favour large dipoles more than r²SCAN's do, so it probably exaggerates differences between layers. The slab's free faces can set its gap. The melt's height is fixed by an assumed volume for each oxide, which the added thickness mostly repeats.", "note": "This is one small glass. Its step scatters from glass to glass by 0.6 to 1.2 V, depending on the layer, so only the mean of many is a prediction. A state's shares are as the DFT code divides it among the atoms, and another division would give other shares.", "zero_of_the_shifts": "The blank only adds HfO₂ to HfO₂, which should shift nothing, yet its vacuum step lies 0.26 ± 0.05 V from that of the stack with no layer, for an unknown cause. So the zero of these shifts is unsure by about that much, and those from the blank were mostly more negative than the measured ones.", "threshold_shift_of_all_cells_V": {"mean": -0.278, "standard_error": 0.061, "cells": 122, "mean_from_the_stack_with_no_layer": -0.015}, "r2SCAN": {"vacuum_step_hafnia_less_silica_eV": -0.62, "slab_gap_eV": 1.76, "highest_filled_state_shares": {"O": 0.94, "Si": 0.0, "Hf": 0.05, "Ti": 0.01, "Ce": 0.01}, "lowest_empty_state_shares": {"O": 0.03, "Si": 0.0, "Hf": 0.0, "Ti": 0.0, "Ce": 0.97}, "threshold_shift_V": -1.007, "largest_force_left_eV_per_angstrom": 0.074, "dopants": {"Ce": {"effective_coordination_number": 5.31, "oxygen_bond_angstrom": 2.236, "share_of_its_oxygens_on_Si": 0.33, "share_of_its_oxygens_on_Hf": 0.67}, "Ti": {"effective_coordination_number": 4.14, "oxygen_bond_angstrom": 1.857, "share_of_its_oxygens_on_Si": 0.14, "share_of_its_oxygens_on_Hf": 0.67}}, "Si_O_Si_bridges": 45, "oxygens_on_one_Si": 6, "O_O_bonds": 0}, "structure_from_the_learned_potentials": {"cell_angstrom": [10.5, 10.5, 29.0], "elements": "O O O Si O Si Si Si O O O O O O Si O Si Si O O O O O O Si O Si O O Si Si Si O Si O O O Si Si O O O O O O O O Si O O O Si O Si O O O O O O Si O Si O Si O Si O Si O Si O O O O O O O Hf O O O O O O Hf Hf Hf O Hf O Hf O O Hf O O O O O O O O O O Hf O O Hf O O O O Hf O Hf Hf O O O O Hf O Hf O O Hf O O O Hf Hf O O Hf Hf Hf Hf O Hf Hf O O Hf Ti Ti Ce Ce O O O O O O Ti O O O O Ti O O O Ti O Ti O O", "tags": "101000111111111001111000110001010101111100111011101011100000001001110000112112112122122211111222121211211222112211112222212112211111212222212221111111111111111111111111", "positions_angstrom": [[5.392, 7.915, 11.436], [4.009, 0.845, 5.739], [10.428, 3.713, 13.185], [4.506, 9.771, 5.854], [3.148, 3.468, 6.206], [2.521, 4.906, 6.802], [3.086, 4.944, 9.726], [8.998, 2.979, 9.283], [2.314, 9.686, 12.127], [0.985, 7.697, 9.888], [8.754, 1.984, 12.35], [9.769, 8.843, 13.012], [1.561, 5.209, 10.115], [8.048, 7.186, 12.177], [5.014, 1.507, 12.113], [4.399, 2.02, 8.099], [7.486, 9.611, 6.045], [3.881, 1.984, 9.643], [5.201, 10.413, 12.327], [2.759, 0.921, 10.18], [7.51, 9.66, 11.845], [7.993, 0.663, 5.904], [10.472, 0.589, 6.288], [8.596, 8.468, 5.631], [6.003, 9.444, 11.348], [6.813, 5.808, 10.41], [9.773, 7.464, 6.187], [3.448, 8.718, 5.142], [9.188, 4.302, 8.316], [2.335, 0.756, 11.781], [3.411, 1.947, 6.801], [8.119, 5.8, 11.381], [0.634, 7.739, 5.297], [10.271, 2.55, 12.043], [2.069, 1.305, 7.459], [3.865, 8.333, 16.764], [1.107, 6.66, 12.263], [8.722, 8.619, 11.813], [0.638, 6.35, 10.764], [7.64, 3.032, 10.218], [2.666, 6.396, 6.094], [0.243, 10.16, 8.684], [9.229, 8.708, 10.266], [3.324, 3.422, 10.093], [9.586, 5.824, 10.675], [9.349, 5.873, 6.114], [5.866, 9.818, 9.78], [10.034, 8.046, 14.424], [0.911, 1.426, 12.143], [8.902, 1.745, 8.182], [5.197, 1.765, 10.527], [9.834, 4.478, 6.827], [4.122, 5.932, 10.508], [7.555, 2.957, 11.865], [10.187, 2.917, 10.414], [1.863, 9.152, 6.983], [10.144, 7.732, 7.763], [6.03, 9.548, 5.272], [9.42, 3.087, 6.022], [0.948, 4.583, 6.976], [9.185, 1.55, 6.582], [3.348, 5.159, 8.16], [5.505, 6.745, 10.265], [7.209, 9.273, 7.608], [2.166, 7.961, 5.868], [6.204, 2.479, 12.657], [10.391, 8.616, 9.123], [7.914, 4.505, 12.364], [1.078, 0.036, 7.344], [4.611, 9.432, 7.451], [5.838, 8.989, 8.406], [5.655, 7.423, 8.794], [3.727, 9.05, 14.449], [4.937, 4.594, 16.397], [1.755, 4.367, 23.805], [6.032, 9.725, 18.399], [5.827, 6.718, 14.699], [4.194, 0.858, 23.855], [6.574, 5.817, 16.358], [6.416, 0.961, 16.647], [1.79, 2.62, 21.848], [0.544, 4.292, 20.087], [1.754, 0.867, 23.802], [7.006, 7.861, 23.806], [3.149, 7.589, 19.598], [5.631, 4.361, 22.332], [0.383, 4.363, 22.33], [8.3, 6.11, 23.43], [9.17, 8.701, 15.641], [7.355, 2.601, 19.765], [3.474, 1.688, 12.582], [1.864, 6.067, 19.634], [8.246, 5.87, 17.703], [4.196, 4.36, 23.856], [5.631, 0.859, 22.333], [9.444, 0.863, 23.858], [6.614, 9.536, 14.866], [1.792, 9.611, 21.848], [8.445, 4.407, 19.813], [9.447, 4.362, 23.855], [2.978, 6.186, 14.602], [8.409, 7.848, 19.651], [9.763, 2.614, 22.04], [6.362, 7.804, 16.874], [2.508, 3.391, 15.577], [8.298, 9.61, 23.431], [9.768, 9.615, 22.042], [4.514, 2.61, 22.042], [7.478, 9.757, 19.76], [3.407, 2.432, 18.439], [7.041, 6.112, 21.846], [9.766, 6.112, 22.036], [3.507, 0.678, 16.63], [4.537, 4.288, 18.638], [3.687, 10.008, 19.061], [9.852, 4.319, 18.209], [8.296, 2.612, 23.432], [4.516, 9.609, 22.04], [7.042, 9.606, 21.849], [7.006, 4.364, 23.802], [1.756, 7.86, 23.799], [4.933, 0.939, 18.157], [1.792, 6.108, 21.843], [4.815, 8.126, 18.536], [8.433, 0.952, 20.014], [4.516, 6.109, 22.039], [0.38, 0.865, 22.332], [0.858, 2.801, 17.976], [1.137, 0.82, 20.112], [5.889, 4.359, 20.234], [1.908, 9.45, 19.693], [1.852, 2.708, 19.752], [9.448, 7.86, 23.852], [1.233, 9.129, 17.757], [0.383, 7.861, 22.327], [5.634, 7.859, 22.332], [3.047, 6.109, 23.428], [3.046, 2.611, 23.431], [4.196, 7.859, 23.856], [7.243, 6.097, 19.72], [3.048, 9.608, 23.43], [7.04, 2.61, 21.849], [7.003, 0.86, 23.802], [2.332, 9.549, 16.022], [9.48, 4.614, 14.572], [3.175, 5.037, 15.941], [9.717, 7.943, 17.894], [2.737, 7.778, 13.067], [5.833, 1.064, 20.136], [9.64, 6.449, 14.415], [2.904, 5.415, 17.761], [5.991, 2.844, 18.152], [8.55, 1.259, 15.532], [7.666, 4.18, 15.409], [7.509, 2.469, 16.4], [1.185, 0.741, 15.782], [8.507, 2.751, 17.866], [10.214, 4.316, 16.094], [8.525, 9.771, 17.851], [5.348, 8.321, 15.349], [1.109, 8.34, 14.773], [3.109, 4.415, 20.076], [0.646, 7.847, 20.171], [2.063, 2.005, 16.634], [0.389, 6.098, 18.185], [7.841, 10.159, 16.058], [5.954, 7.825, 20.247], [5.648, 6.038, 18.367]]}, "structure_after_r2SCAN": {"cell_angstrom": [10.5, 10.5, 29.0], "elements": "O O O Si O Si Si Si O O O O O O Si O Si Si O O O O O O Si O Si O O Si Si Si O Si O O O Si Si O O O O O O O O Si O O O Si O Si O O O O O O Si O Si O Si O Si O Si O Si O O O O O O O Hf O O O O O O Hf Hf Hf O Hf O Hf O O Hf O O O O O O O O O O Hf O O Hf O O O O Hf O Hf Hf O O O O Hf O Hf O O Hf O O O Hf Hf O O Hf Hf Hf Hf O Hf Hf O O Hf Ti Ti Ce Ce O O O O O O Ti O O O O Ti O O O Ti O Ti O O", "tags": "101000111111111001111000110001010101111100111011101011100000001001110000112112112122122211111222121211211222112211112222212112211111212222212221111111111111111111111111", "positions_angstrom": [[5.567, 7.958, 11.443], [4.009, 0.845, 5.739], [10.793, 3.794, 12.91], [4.506, 9.771, 5.854], [3.148, 3.468, 6.206], [2.521, 4.906, 6.802], [3.193, 4.97, 9.742], [9.058, 2.97, 9.267], [2.59, 9.69, 12.073], [1.103, 7.708, 9.825], [8.961, 2.078, 12.367], [10.079, 8.888, 12.856], [1.674, 5.207, 10.148], [8.215, 7.245, 12.224], [5.192, 1.564, 12.1], [4.399, 2.02, 8.099], [7.486, 9.611, 6.045], [4.012, 2.026, 9.662], [5.434, 10.485, 12.32], [2.895, 0.961, 10.159], [7.706, 9.719, 11.772], [7.993, 0.663, 5.904], [10.472, 0.589, 6.288], [8.596, 8.468, 5.631], [6.184, 9.503, 11.326], [6.97, 5.89, 10.416], [9.773, 7.464, 6.187], [3.448, 8.718, 5.142], [9.188, 4.302, 8.316], [2.514, 0.756, 11.757], [3.411, 1.947, 6.801], [8.274, 5.874, 11.404], [0.634, 7.739, 5.297], [10.478, 2.544, 11.921], [2.069, 1.305, 7.459], [4.559, 8.409, 16.52], [1.352, 6.745, 12.222], [8.898, 8.652, 11.794], [0.792, 6.394, 10.768], [7.756, 3.057, 10.256], [2.666, 6.396, 6.094], [0.243, 10.16, 8.684], [9.294, 8.637, 10.218], [3.518, 3.479, 10.142], [9.739, 5.874, 10.7], [9.349, 5.873, 6.114], [5.916, 9.832, 9.769], [10.542, 8.096, 14.22], [1.055, 1.366, 12.073], [8.902, 1.745, 8.182], [5.354, 1.803, 10.506], [9.834, 4.478, 6.827], [4.227, 5.99, 10.523], [7.734, 3.023, 11.9], [10.322, 2.848, 10.296], [1.863, 9.152, 6.983], [10.144, 7.732, 7.763], [6.03, 9.548, 5.272], [9.42, 3.087, 6.022], [0.948, 4.583, 6.976], [9.185, 1.55, 6.582], [3.348, 5.159, 8.16], [5.634, 6.775, 10.277], [7.209, 9.273, 7.608], [2.166, 7.961, 5.868], [6.371, 2.541, 12.658], [10.459, 8.6, 9.102], [8.078, 4.571, 12.353], [1.078, 0.036, 7.344], [4.611, 9.432, 7.451], [5.838, 8.989, 8.406], [5.655, 7.423, 8.794], [4.291, 8.963, 14.193], [5.67, 4.628, 16.158], [2.563, 4.431, 23.537], [6.811, 9.802, 18.061], [6.457, 6.714, 14.475], [5.002, 0.922, 23.587], [7.283, 5.88, 16.116], [7.064, 1.057, 16.348], [2.598, 2.685, 21.58], [1.321, 4.361, 19.816], [2.562, 0.931, 23.533], [7.814, 7.926, 23.538], [3.915, 7.644, 19.323], [6.439, 4.426, 22.064], [1.191, 4.428, 22.061], [9.108, 6.174, 23.161], [9.749, 8.744, 15.479], [8.14, 2.663, 19.506], [3.641, 1.709, 12.553], [2.63, 6.131, 19.366], [8.986, 5.948, 17.45], [5.004, 4.424, 23.588], [6.439, 0.924, 22.065], [10.252, 0.927, 23.589], [7.23, 9.558, 14.632], [2.6, 9.676, 21.579], [9.223, 4.475, 19.553], [10.255, 4.426, 23.587], [3.562, 6.19, 14.384], [9.178, 7.905, 19.407], [10.571, 2.679, 21.771], [7.047, 7.858, 16.603], [3.26, 3.405, 15.325], [9.106, 9.674, 23.163], [10.576, 9.679, 21.774], [5.322, 2.674, 21.774], [8.216, 9.83, 19.491], [4.172, 2.486, 18.198], [7.849, 6.177, 21.578], [10.574, 6.177, 21.768], [4.18, 0.688, 16.408], [5.306, 4.336, 18.397], [4.482, 10.056, 18.837], [10.612, 4.387, 17.954], [9.104, 2.676, 23.164], [5.324, 9.673, 21.771], [7.85, 9.671, 21.58], [7.814, 4.428, 23.534], [2.564, 7.925, 23.531], [5.667, 1.002, 17.907], [2.6, 6.173, 21.575], [5.573, 8.199, 18.267], [9.2, 1.011, 19.755], [5.324, 6.174, 21.771], [1.188, 0.93, 22.064], [1.616, 2.862, 17.714], [1.923, 0.884, 19.848], [6.672, 4.42, 19.969], [2.691, 9.512, 19.44], [2.62, 2.776, 19.488], [10.256, 7.924, 23.584], [1.97, 9.211, 17.513], [1.191, 7.925, 22.059], [6.442, 7.924, 22.064], [3.855, 6.173, 23.16], [3.854, 2.676, 23.162], [5.004, 7.923, 23.588], [8.016, 6.161, 19.45], [3.856, 9.673, 23.162], [7.848, 2.675, 21.581], [7.811, 0.925, 23.534], [2.992, 9.591, 15.758], [10.07, 4.681, 14.402], [3.909, 5.052, 15.708], [10.471, 8.015, 17.662], [3.172, 7.734, 12.857], [6.623, 1.096, 19.862], [10.086, 6.518, 14.277], [3.638, 5.455, 17.505], [6.762, 2.901, 17.907], [9.246, 1.218, 15.345], [8.35, 4.195, 15.207], [8.251, 2.489, 16.175], [1.892, 0.799, 15.47], [9.276, 2.797, 17.618], [10.944, 4.368, 15.844], [9.284, 9.84, 17.641], [5.968, 8.331, 15.082], [1.623, 8.373, 14.564], [3.883, 4.482, 19.821], [1.422, 7.914, 19.897], [2.772, 2.03, 16.372], [1.139, 6.164, 17.921], [8.427, 10.167, 15.893], [6.733, 7.917, 19.96], [6.394, 6.092, 18.112]]}, "run_times": ["melt and quench of 2 cells with the learned potential PET-MAD, 64 runs (168 atoms): 2,931 to 5,860 s each on 4 vCPUs (AMD EPYC).", "r²SCAN relaxation, 128 runs (168 atoms): 215 to 11,271 s each on 16 vCPUs (AMD EPYC, Intel Xeon).", "HSE06 single point, 4 runs (168 atoms): 455 to 694 s each on 16 vCPUs (AMD EPYC)."]}